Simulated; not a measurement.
{"formula": "Rb2LiDyBr6", "space_group": "Fm-3m", "property": "electronic permittivity and Born charges", "method": {"name": "HSE06 perturbation theory, with the ions held, on the structure from r²SCAN+rVV10", "program": "our DFT code", "known_error": "In our tests of HSE06 on 19 crystals without moments, the electronic permittivity was typically 2% from the measured one, and at worst 35% too low, but no tested crystal had 4f in the core."}, "notes": ["The indices and the reflectance, at normal incidence, hold well below the gap and above the vibrations, and the polarisability is by Clausius and Mossotti's relation.", "Tensors have x along a and y in the plane of a and b, and a Born tensor is that of the atom at its site's listed position, with a row for each direction of the field.", "The remaining notes are on the crystal's structure and ground state.", "Dy is calculated as trivalent, with its 4f electrons held in the core, so their moment and levels are left out. Its PAW file is pslibrary's, regenerated with an added f projector that was set by agreement with VASP.", "The gap in r²SCAN+rVV10 is usually too narrow, but the 4f levels that are left out, above all Pr's and Tb's, can really lie inside a wide gap, and make the real one narrower still."], "caution": "Some of these results are doubtful; see the notes after them.", "values": {"electronic_permittivity": 3.05, "refractive_index": 1.75, "principal_refractive_indices": [1.746, 1.746, 1.746], "birefringence": 0.0, "reflectance_below_the_gap": 0.074, "electronic_polarisability_Å3_per_formula_unit": 30.9, "electronic_permittivity_tensor": [[3.05, 0, 0], [0, 3.05, 0], [0, 0, 3.05]], "born_charges_e": [{"site": "Rb", "mean": 1.3}, {"site": "Li", "mean": 1.45}, {"site": "Dy", "mean": 3.58}, {"site": "Br", "mean": -1.27, "tensor": [[-2.14, 0, 0], [0, -0.84, 0], [0, 0, -0.84]]}]}, "structure": {"cell": {"a": 10.848}, "sites": [["Rb", "8c", 0.25, 0.25, 0.25], ["Li", "4a", 0, 0, 0], ["Dy", "4b", 0.5, 0.5, 0.5], ["Br", "24e", 0.246, 0, 0]], "relaxed_in": "r²SCAN+rVV10", "starting_structure": "a measured one from the Crystallography Open Database"}, "ground_state": {"method": "r²SCAN+rVV10", "program": "our DFT code", "energy_above_hull_meV_per_atom": 11, "magnetic_order_without_4f_moments": "none"}, "notes_on_the_results": {"notes": ["The structure's stability wasn't tested in HSE06. In r²SCAN+rVV10 a vibration at Γ is imaginary, at 30i cm⁻¹.", "The remaining notes are on the crystal's structure and ground state.", "The crystal's relaxation began in space group I4/mmm with 10 atoms in the primitive cell, and ended within 0.03 Å of the higher symmetry of space group Fm-3m."]}, "run_times": {"this_property": ["Our DFT code, HSE06 single point (10 atoms, 2×2×2 k-mesh): 20 s on 16 vCPUs (AMD EPYC).", "Our DFT code, HSE06 DFPT permittivity and Born charges with their ground state (10 atoms, 2×2×2 k-mesh, 2×2×2 k-mesh for the field's response in a reduced basis, 6×6×6 k-mesh for the sum of the electric susceptibility, 2×2×2 k-mesh for the exact exchange in that response): 7.6 min on 16 vCPUs (AMD EPYC).", "Together these used 2.1 vCPU-hours."]}}